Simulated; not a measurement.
{"formula": "BaMoO4", "space_group": "I4_1/a", "property": "the electronic and static permittivities, Born charges and optical vibrations at Γ", "method": {"name": "the dielectric response, starting from the crystal as relaxed in PBE+D3", "program": "our DFT code", "run_in": "PBE+D3", "as_run": ["Our DFT code calculated the response to a field and the vibrations at Γ by perturbation theory in PBE+D3, for the relaxed crystal."], "by_quantity": ["birefringence: PBE+D3, of the electrons alone, at long wavelengths; in size", "refractive index: PBE+D3, of the electrons alone, at long wavelengths"], "in_general": "Perturbation theory gives the electronic permittivity and, except in most magnets, the Born charges. Where it can't take the ground state's functional, another stands in. Harmonic vibrations give the ions' part. Against measurements, r²SCAN's electronic permittivity was typically 5% off (HSE06's 2%), at worst 31% high or 66% low, and the top frequency 3%. Across 120 crystals, r²SCAN's static permittivity was typically 4% off below 20, and 21% above. Our DFT code gives the electrons' response and force constants. A repeat uses VASP. Our own scripts take slopes where runs give only forces or Berry phases, impose symmetry and sum rules, find the modes, and apply Gonze and Lee's formulas."}, "notes": ["Our DFT code calculated the response to a field and the vibrations at Γ by perturbation theory in PBE+D3, for the relaxed crystal."], "values": {"electronic_permittivity": 3.56, "static_permittivity": 10.1, "refractive_index": 1.887, "birefringence": 0.008, "lowest_optical_vibration_at_Γ_in_cm⁻¹": 78, "highest_vibration_at_Γ_without_the_longitudinal_shift_in_cm⁻¹": 882, "highest_vibration_at_Γ_with_the_longitudinal_shift_in_cm⁻¹": 888}, "structure": {"origin_choice": 2, "cell": {"a": 5.614, "c": 12.783}, "sites": [["Ba", "4a", 0, 0.25, 0.125], ["Mo", "4b", 0, 0.25, 0.625], ["O", "16f", 0.121, 0.0161, 0.7026]], "relaxed_in": "PBE+D3", "starting_structure": "a measured one from the Crystallography Open Database"}, "notes_on_the_results": {"notes": ["Electronic permittivity ε∞, with the ions held: 3.57 in the plane of a and b and 3.54 along c, with a mean of 3.56. Well below the gap and above the vibrations, the mean gives a refractive index of 1.887, and the birefringence is 0.008, with the lower index for a field along c.", "Born charges in e, as means over directions: Ba +3.10, Mo +3.92, O −1.75 (principal values −3.30, −1.13 and −0.83).", "Static permittivity, with the ions free and the cell held: 10.9 in the plane of a and b and 8.62 along c, with a mean of 10.1. Of the 6.55 that the ions add to the mean, 2.86 comes from the vibration at 98 cm⁻¹ (kinetic energy 63% O and 28% Ba), 1.21 from that at 138 cm⁻¹ (56% O, 25% Ba and 19% Mo) and 1.18 from that at 121 cm⁻¹ (53% Ba, 32% Mo and 15% O). The polar vibrations' mean frequency, weighted by what each adds and taken over inverse squares, is 121 cm⁻¹.", "Optical vibrations at Γ, without the longitudinal shift, run from 78 to 882 cm⁻¹, and number 33. The lowest one's kinetic energy is 71% Ba, 16% O and 13% Mo, and the highest one's 100% O. With the field that a long polar wave brings, the highest frequency in any direction is 888 cm⁻¹, and that vibration's kinetic energy is 79% O and 20% Mo."]}, "run_times": {"this_calculation": ["Our DFT code, PBE+D3 DFPT Γ-point phonons, permittivity and Born charges with their ground state (12 atoms, 4×4×4 k-mesh): 43 s on 16 vCPUs (Intel Xeon)."]}}